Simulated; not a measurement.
{"property": "core-level binding energies and their shifts (XPS)", "surface": "bare monoclinic HfO₂(-111)", "species": "SiMe3(NMe2) ((dimethylamino)trimethylsilane), adsorbed whole. Its N is bonded to 1 Hf of the surface.", "structure_from": "r²SCAN+rVV10 in our DFT code relaxed it, after a search with a learned potential. It's the lowest structure found in which the adsorbate stays whole, and its reactions, which may lead lower, weren't searched for. In that functional it lies at -1.42 eV from the clean slab and the free adsorbate.", "series": ["Core levels after adsorption of trimethylsilyl compounds, Me3SiX, on bare monoclinic HfO₂(-111), changing the group X", "Core levels after adsorption of SiMe3(NMe2) on bare oxides, changing the oxide", "Core levels after adsorption of SiMe3(NMe2) on bare HfO₂, changing its form and face", "Core levels after adsorption of SiMe3(NMe2) on monoclinic HfO₂(-111), changing how the surface is ended"], "slab": "The slab was cut from the bulk crystal, with 3 trilayers, of which the lowest is held. Its back is bare and relaxed. Here its cell has 72 O, 36 Hf, Si, 5 C, 15 H and N in all, on 1.31 nm², which makes 0.76 of the added species per nm².", "definition": "A binding energy is the energy that takes one electron out of that atom's core shell, with the other electrons relaxed and the nuclei held, as in the main line of an X-ray photoelectron spectrum (XPS). It counts from the clean face's vacuum level, with the substrate's own lines held where they are on the clean face, as spectra are aligned in practice. A measured spectrum counts from the sample's Fermi level, and so lies several eV lower, so it's the distances between the lines here, the substrate's included, that compare with one. A shift is this line less the other, so that a positive one is a higher binding energy. Its initial-state part is the change in the depth of the shell's Kohn–Sham level without a hole, and its final-state part is the rest, which is negative where the hole is better screened. Satellites, multiplets and vibrations are left out.", "method": "Plane-wave PAW DFT in VASP 6.6.1, in r²SCAN, HSE06 and PBEsol, all on that one structure, with a cutoff of 450 eV, real-space projectors, Gaussian smearing of 0.05 eV, the Γ point, and the Coulomb kernel cut off across the vacuum. The PAW files are O, Hf_sv_GW, Si_GW, C, H and N_GW. Each energy is the difference of two self-consistent total energies, with and without the hole (ΔSCF). The hole is spherical and has no spin, and the rest of the core is frozen. The runs have no spin. The electron leaves the slab. Our own classical correction turns the thin slab, with a hole in every cell, into a thick solid with one hole. It treats the hole as a charge in a layered dielectric (after Komsa and Pasquarello, Phys. Rev. Lett. 110, 095505, 2013), whose permittivity is the slab's own answer to a field in r²SCAN. With a hole the bands' fillings are held, with few or no empty bands, so VASP's warnings of too few bands and of their order are expected. The energy is minimised until a step gains under 3 meV, or for at most 16 steps (twice, if those still gain over 30), in PBEsol from the ground state's orbitals, and then in each other functional from the last one's. That aims at the state which grows out of the ground state, though where the hole pulls an empty level down, electrons can drift into it. Charges are Bader's, from critic2, and count the hole's own. They're only a rough guide to a shift, since a hole makes its atom's basin swell, and the border between two atoms of one element moves easily. So a species' gain of Bader electrons overstates what the hole draws from the slab, most of all where its atom is bonded to the surface. A bond here is a distance within about 0.4 Å of the sum of two covalent radii.", "scale": "The calculation gives only differences, so each functional is made to match one measured line of each element, which no shift depends on: Si 2p3/2 at 107.1 eV in SiH4 gas (our estimate from the 107.3 eV that Ozaki et al., 2016 give for Si 2p, which we take for the doublet's centre); N 1s at 405.52 eV in NH3 gas (as given by Jana and Herbert, 2023); C 1s at 290.84 eV in CH4 gas (as given by Wang and Chong, 2025); Hf 4f7/2 at 14.2 eV from the Fermi level in hafnium (as given by the X-Ray Data Booklet), with HSE06 made to match r²SCAN on HfCl4 gas instead; O 1s at 539.9 eV in H2O gas (as given by Ozaki et al., 2016). ", "known_errors": "Our lab check was on OH, water and small molecules on oxides, half of them on TiO₂. r²SCAN missed 14 measured shifts between two lines of one element in one sample by 0.30 eV on average, or 11% of their mean size (HSE06 by 0.31 eV and PBEsol by 0.29 eV), and by 1.1 at most, and had the right sign in 14 of the 14 of 0.2 eV or more. It missed 4 distances between lines of unlike elements by 0.34 eV on average, or 0.16% (HSE06 by 0.26 eV and PBEsol by 0.53 eV), and by 0.5 at most. That met our own marks. It had no case like this one, with such a species on this sort of substrate, so these values' errors may be larger. A transition metal's own line in a compound is less sure: r²SCAN missed 6 measured shifts of Ti, Cr, Fe and Co between gases by 0.45 eV on average, or 18% (HSE06 by 0.30 eV). The scale of Hf is set in a metallic crystal, and carries over to other materials less well. On such scales r²SCAN's binding energies of gases were off from measurements by -0.1 to +0.1 eV for Sn, -1.2 to -0.3 eV for Ti, -1.1 to -0.3 eV for Cr, +0.3 to +0.4 eV for Fe and +0.2 to +0.9 eV for Co (at most 0.3%), and no other element was tested. A distance between such a line and another element's has that error too, and shifts between like compounds should be surer. On the molecules by which we chose the PAW files, r²SCAN's shifts differed on average from those of all-electron PySCF, whose whole core relaxes, by 0.18 eV for Si (7%; 6 molecules; 0.11 eV in the final-state part alone), 0.04 eV for N (1%; 8 molecules; 0.02 eV in the final-state part alone), 0.05 eV for C (1%; 10 molecules; 0.03 eV in the final-state part alone), 0.04 eV for Hf (2%; 3 molecules; 0.25 eV in the final-state part alone) and 0.03 eV for O (2%; 8 molecules; 0.05 eV in the final-state part alone). In tests on a few insulators and semiconductors, a line moved by 0.03 eV on average and 0.16 at most with the holes twice as far apart, at the same coverage (21 holes, in PBEsol); by 0.03 eV on average and 0.10 at most with a thicker slab (9 holes, in PBEsol); by 0.01 eV on average and 0.08 at most with a finer k-mesh (15 holes, in PBEsol); by 0.03 eV on average and 0.13 at most with a cutoff of 600 eV and exact projectors (9 holes, in r²SCAN). Between our thin slabs of one compound, the distance of the substrate's own lines from each other varies by up to about 0.4 eV (0.7 in SrTiO₃). No shift of a surface species from a free molecule was checked against measurements, and such a one also has the error of the face's vacuum level. The lines are for this coverage, and include the field of the species in the other cells. In three PBEsol tests outside metals, a quarter of the coverage moved a line by 0.14 to 0.37 eV, or 14 to 27% of the species' change to the vacuum level. A line also depends on its structure: bonds 0.02 Å shorter moved one molecule's Hf 4f by 0.22 eV.", "substrate": {"about": "Its own lines are of a hole on one atom near the clean slab's middle, which is only 4 Å under its outermost atoms, moved by their initial-state shifts to the mean of that element's atoms there.", "binding_energy_eV": {"Hf 4f7/2": {"r²SCAN": 21.57, "HSE06": 21.54, "PBEsol": 21.24}, "O 1s": {"r²SCAN": 535.48, "HSE06": 535.48, "PBEsol": 535.65}}, "standard_deviation_of_those_atoms'_levels_in_r²SCAN_eV": {"Hf": 0.1, "O": 0.33}, "electronic_permittivity_in_the_slab's_middle_in_r²SCAN": 4.5, "change_of_the_vacuum_level_from_the_clean_face's_in_r²SCAN_eV": -0.85}, "lines": [{"line": "Si 2p3/2", "atom": "Si1", "which_is": "Si in SiMe3(NMe2), bonded to N and 3 C", "atoms_like_it_with_itself": 1, "bond_lengths_ang": {"N": [1.82], "C": [1.86, 1.87, 1.88]}, "height_over_the_clean_face's_outermost_heavy_atom_ang": 2.6, "binding_energy_eV": {"r²SCAN": 106.24, "HSE06": 106.27, "PBEsol": 106.2}, "shifts": [{"from": "free SiMe3(NMe2)'s Si bonded to N and 3 C", "eV": {"r²SCAN": 0.38, "HSE06": 0.39, "PBEsol": 0.34}, "initial-state_part_in_r²SCAN_eV": 1.41, "final-state_part_in_r²SCAN_eV": -1.03}], "in_r²SCAN": {"bader_charge_without_and_with_the_hole_e": [2.84, 2.02], "species'_gain_of_bader_electrons_with_the_hole": 0.11, "correction_for_the_hole's_images_already_included_eV": 2.84}}, {"line": "N 1s", "atom": "N2", "which_is": "N in SiMe3(NMe2), bonded to 2 C and Si, and to Hf of the surface", "atoms_like_it_with_itself": 1, "bond_lengths_ang": {"C": [1.48, 1.49], "Si": [1.82], "surface Hf": [2.51]}, "height_over_the_clean_face's_outermost_heavy_atom_ang": 1.7, "binding_energy_eV": {"r²SCAN": 404.38, "HSE06": 404.45, "PBEsol": 404.5}, "shifts": [{"from": "free SiMe3(NMe2)'s N bonded to 2 C and Si", "eV": {"r²SCAN": 0.64, "HSE06": 0.68, "PBEsol": 0.61}, "initial-state_part_in_r²SCAN_eV": 2.01, "final-state_part_in_r²SCAN_eV": -1.37}], "in_r²SCAN": {"bader_charge_without_and_with_the_hole_e": [-1.47, -1.3], "species'_gain_of_bader_electrons_with_the_hole": 0.14, "correction_for_the_hole's_images_already_included_eV": 2.73}}, {"line": "C 1s", "atom": "C3", "which_is": "C in SiMe3(NMe2), bonded to 3 H and N", "atoms_like_it_with_itself": 1, "bond_lengths_ang": {"H": [1.09, 1.09, 1.1], "N": [1.49]}, "height_over_the_clean_face's_outermost_heavy_atom_ang": 2.3, "binding_energy_eV": {"r²SCAN": 290.77, "HSE06": 290.79, "PBEsol": 290.72}, "shifts": [{"from": "free SiMe3(NMe2)'s C bonded to 3 H and N", "eV": {"r²SCAN": -0.4, "HSE06": -0.38, "PBEsol": -0.42}, "initial-state_part_in_r²SCAN_eV": 0.81, "final-state_part_in_r²SCAN_eV": -1.21}], "in_r²SCAN": {"bader_charge_without_and_with_the_hole_e": [0.24, -0.81], "species'_gain_of_bader_electrons_with_the_hole": 0.11, "correction_for_the_hole's_images_already_included_eV": 2.76}}, {"line": "C 1s", "atom": "C4", "which_is": "C in SiMe3(NMe2), bonded to 3 H and N", "atoms_like_it_with_itself": 1, "bond_lengths_ang": {"H": [1.09, 1.1, 1.1], "N": [1.48]}, "height_over_the_clean_face's_outermost_heavy_atom_ang": 1.9, "binding_energy_eV": {"r²SCAN": 291.03, "HSE06": 291.06, "PBEsol": 290.96}, "shifts": [{"from": "free SiMe3(NMe2)'s C bonded to 3 H and N", "eV": {"r²SCAN": -0.13, "HSE06": -0.11, "PBEsol": -0.19}, "initial-state_part_in_r²SCAN_eV": 1.16, "final-state_part_in_r²SCAN_eV": -1.29}], "in_r²SCAN": {"bader_charge_without_and_with_the_hole_e": [0.32, -0.79], "species'_gain_of_bader_electrons_with_the_hole": 0.11, "correction_for_the_hole's_images_already_included_eV": 2.71}}, {"line": "C 1s", "atom": "C5", "which_is": "C in SiMe3(NMe2), bonded to 3 H and Si", "atoms_like_it_with_itself": 3, "bond_lengths_ang": {"H": [1.09, 1.09, 1.09], "Si": [1.87]}, "height_over_the_clean_face's_outermost_heavy_atom_ang": 4.3, "binding_energy_eV": {"r²SCAN": 289.92, "HSE06": 289.95, "PBEsol": 289.94}, "shifts": [{"from": "free SiMe3(NMe2)'s C bonded to 3 H and Si (the one at 289.62 eV in r²SCAN, 1.88 Å from its heavy neighbour)", "eV": {"r²SCAN": 0.3, "HSE06": 0.3, "PBEsol": 0.26}, "initial-state_part_in_r²SCAN_eV": 1.16, "final-state_part_in_r²SCAN_eV": -0.86}], "in_r²SCAN": {"bader_charge_without_and_with_the_hole_e": [-0.74, -1.38], "species'_gain_of_bader_electrons_with_the_hole": 0.09, "range_of_the_like_atoms'_initial-state_shifts_from_this_one_eV": [-0.25, 0.25], "correction_for_the_hole's_images_already_included_eV": 3.05}}, {"line": "Hf 4f7/2", "atom": "Hf6", "which_is": "surface Hf bonded to 6 O, and to N of the species", "atoms_like_it_with_itself": 1, "bond_lengths_ang": {"O": [1.99, 2.08, 2.11, 2.24, 2.28, 2.3], "species N": [2.51]}, "height_over_the_clean_face's_outermost_heavy_atom_ang": -0.8, "binding_energy_eV": {"r²SCAN": 21.45, "HSE06": 21.44, "PBEsol": 21.13}, "shifts": [{"from": "the substrate's own line", "eV": {"r²SCAN": -0.12, "HSE06": -0.1, "PBEsol": -0.11}, "initial-state_part_in_r²SCAN_eV": -0.16, "final-state_part_in_r²SCAN_eV": 0.04}], "in_r²SCAN": {"bader_charge_without_and_with_the_hole_e": [2.64, 2.76], "correction_for_the_hole's_images_already_included_eV": 2.38}}], "agreement_of_the_functionals": {"shifts_whose_sign_they_agree_on": 5, "shifts_whose_sign_they_disagree_on": 0, "other_shifts_within_0.1_eV_of_zero_in_one_or_more": 1, "their_mean_span": "0.05 eV, or 15% of the shifts' mean size"}, "clean_face's_top_atoms'_binding_energies_in_r²SCAN_eV": ["Hf bonded to 6 O, 1.4 Å deep: 21.67", "Hf bonded to 7 O, 1.4 Å deep: 21.33"], "structure": {"about": "In Å, with z along the outward normal. The atoms with lines are numbered, and the rest of the species and the slab's nearest atoms follow.", "cell_ang": [[11.87, 0.0, 0.0], [-4.945, 11.033, 0.0], [0.0, 0.0, 24.0]], "atoms": ["Si1 0.00 0.00 0.00", "N2 -0.96 -1.25 -0.89", "C3 -0.64 -2.58 -0.30", "C4 -2.41 -1.02 -0.70", "C5 -0.62 0.07 1.77", "Hf6 -0.46 -1.39 -3.35", "C 1.80 -0.47 -0.04", "H 2.08 -0.84 -1.03", "H 2.41 0.41 0.21", "H 2.03 -1.25 0.69", "C -0.22 1.73 -0.69", "H 0.53 1.95 -1.45", "H -0.03 2.45 0.11", "H -1.23 1.93 -1.05", "H -1.63 0.49 1.83", "H 0.04 0.73 2.33", "H -0.62 -0.90 2.27", "H 0.40 -2.83 -0.50", "H -1.27 -3.33 -0.78", "H -0.85 -2.60 0.77", "H -2.70 -0.02 -1.01", "H -2.71 -1.18 0.34", "H -2.98 -1.74 -1.30", "O 1.15 -2.27 -2.58", "O 0.45 -2.20 -5.03", "O 0.83 0.27 -3.48", "O -1.61 0.51 -3.10", "O -1.66 -3.32 -3.13", "O -2.31 -1.32 -4.72", "Hf -0.41 2.04 -3.74", "O 1.62 2.59 -3.73", "O -4.53 1.40 -2.59", "Hf -3.52 -2.88 -4.03", "O -1.01 4.10 -3.13", "O -4.66 -1.09 -3.73", "Hf -3.46 0.57 -4.05", "Hf 2.14 -3.10 -4.04", "Hf 2.74 0.80 -4.03", "O 4.60 0.40 -3.12", "O -5.21 -5.96 -2.58", "Hf -1.07 -5.34 -3.75"]}, "run_times": ["the ground state of a slab in VASP, in PBEsol and then r²SCAN and then HSE06, with its answer to a field (130 atoms): 3,128 s on 16 vCPUs (AMD EPYC).", "a core hole of a slab in VASP, in PBEsol and then r²SCAN and then HSE06, 6 runs (130 atoms): 1,580 to 3,103 s each on 16 vCPUs (AMD EPYC)."]}